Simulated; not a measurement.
{"formula": "GdCuS2", "space_group": "P2_1/c", "property": "phonon spectrum", "method": {"name": "harmonic phonons by finite displacements in r²SCAN", "program": "The DFT code for the forces and phonopy 4.13 for the interpolation, with our own scripts for the force constants and sums", "known_error": "In our tests of r²SCAN on magnetic insulators, mostly with a U, the highest optical frequency at Γ, without any longitudinal shift, was typically 1% from the measured one and at worst 35% (17 crystals), and the entropy, which lacks the spins' part, up to 22% too low (4)."}, "notes": ["The force constants are from frozen waves at 8 distinct wavevectors, on a superlattice that is at least 12 Å across.", "The LO–TO splitting is from Born charges and ε∞ found by perturbation theory with PBEsol, on the crystal as relaxed in PBEsol, so the longitudinal modes and the highest frequency are less sure than the rest.", "The optical frequencies at Γ are without the shift of the longitudinal modes.", "The sums over the modes are given whether or not the crystal survives to each temperature, and leave out anharmonicity, thermal expansion and the spins' part.", "An instability between the calculated wavevectors could be missed, as could a weak one to a uniform strain.", "The Debye temperature is that of a Debye spectrum with the same mean frequency, and can lie far from the usual one, which rests on the sound waves.", "The dispersion's lines are in the reciprocal axes of the conventional cell, and run from Γ up to the wave that doubles the primitive cell. A point with * is interpolated, which is least sure for the lowest branches, and can make a real mode imaginary. At ζ = 0 the longitudinal modes have their shift for that direction.", "Wavevectors q are in the reciprocal axes of the conventional cell.", "The remaining notes are on the crystal's structure and ground state.", "The gap in r²SCAN is typically 20 to 30% too narrow, by our tests.", "r²SCAN can choose the wrong magnetic order, or give one to a crystal that really has none."], "caution": "The crystal's structure or ground state is in some doubt; see the notes after the results.", "values": {"has_imaginary_modes": false, "highest_frequency_cm-1": 320, "optical_frequencies_at_gamma_cm-1": [61, 72, 74, 78, 84, 85, 85, 88, 94, 97, 98, 106, 111, 111, 115, 119, 128, 132, 148, 154, 156, 176, 190, 204, 206, 215, 223, 224, 227, 231, 242, 248, 252, 253, 254, 269, 279, 282, 289, 291, 296, 299, 304, 309, 317], "highest_longitudinal_frequency_at_gamma_cm-1": 320, "frequencies_at_zone_boundary_cm-1": {"q = (1/2, 0, 0)": [50, 56, 59, 62, 66, 77, 80, 83, 85, 87, 89, 89, 100, 100, 101, 107, 111, 115, 116, 120, 128, 145, 152, 155, 183, 195, 204, 213, 216, 221, 222, 224, 232, 244, 247, 254, 262, 262, 272, 279, 284, 284, 293, 301, 302, 305, 314, 319], "q = (0, 1/2, 0)": [54, 54, 63, 63, 71, 71, 80, 80, 90, 90, 92, 92, 101, 101, 110, 110, 116, 116, 118, 118, 124, 124, 150, 150, 191, 191, 211, 211, 219, 219, 234, 234, 246, 246, 249, 249, 272, 272, 277, 277, 281, 281, 294, 294, 299, 299, 316, 316], "q = (0, 0, 1/2)": [54, 54, 58, 58, 70, 70, 80, 80, 85, 85, 96, 96, 102, 102, 104, 104, 112, 112, 124, 124, 134, 134, 149, 149, 197, 197, 214, 214, 229, 229, 232, 232, 241, 241, 252, 252, 259, 259, 271, 271, 290, 290, 292, 292, 298, 298, 310, 310], "q = (1/2, 0, 1/2)": [59, 59, 67, 67, 73, 73, 77, 77, 87, 87, 93, 93, 103, 103, 110, 110, 114, 114, 120, 120, 123, 123, 152, 152, 205, 205, 210, 210, 221, 221, 234, 234, 236, 236, 244, 244, 261, 261, 276, 276, 286, 286, 294, 294, 300, 300, 310, 310], "q = (1/2, 1/2, 0)": [63, 63, 66, 66, 69, 69, 72, 72, 84, 84, 92, 92, 95, 95, 102, 102, 116, 116, 131, 131, 137, 137, 148, 148, 194, 194, 214, 214, 219, 219, 231, 231, 235, 235, 254, 254, 260, 260, 274, 274, 285, 285, 296, 296, 299, 299, 313, 313], "q = (0, 1/2, 1/2)": [63, 63, 69, 69, 71, 71, 81, 81, 81, 81, 88, 88, 98, 98, 110, 110, 117, 117, 124, 124, 128, 128, 150, 150, 210, 210, 211, 211, 229, 229, 241, 241, 244, 244, 256, 256, 259, 259, 272, 272, 281, 281, 286, 286, 301, 301, 308, 308], "q = (1/2, 1/2, 1/2)": [63, 63, 65, 65, 73, 73, 75, 75, 81, 81, 84, 84, 95, 95, 112, 112, 117, 117, 132, 132, 135, 135, 147, 147, 213, 213, 214, 214, 220, 220, 231, 231, 246, 246, 254, 254, 269, 269, 271, 271, 282, 282, 285, 285, 297, 297, 306, 306]}, "dispersion_cm-1": {"(ζ, 0, 0)": {"ζ = 0": [0, 0, 0, 61, 72, 74, 78, 84, 85, 85, 89, 94, 97, 98, 106, 111, 111, 119, 126, 128, 132, 148, 154, 156, 183, 190, 204, 206, 215, 223, 224, 231, 242, 248, 252, 253, 254, 264, 269, 279, 282, 289, 295, 295, 299, 304, 309, 320], "ζ = 1/4*": [30, 36, 55, 64, 67, 76, 77, 78, 84, 87, 89, 92, 96, 98, 104, 110, 112, 116, 120, 125, 140, 140, 155, 155, 183, 193, 205, 209, 216, 223, 224, 233, 236, 240, 246, 255, 257, 264, 272, 275, 288, 288, 293, 297, 301, 304, 312, 320], "ζ = 1/2": [50, 56, 59, 62, 66, 77, 80, 83, 85, 87, 89, 89, 100, 100, 101, 107, 111, 115, 116, 120, 128, 145, 152, 155, 183, 195, 204, 213, 216, 221, 222, 224, 232, 244, 247, 254, 262, 262, 272, 279, 284, 284, 293, 301, 302, 305, 314, 319]}, "(0, ζ, 0)": {"ζ = 0": [0, 0, 0, 61, 72, 74, 78, 85, 85, 85, 88, 94, 97, 98, 106, 111, 111, 115, 121, 128, 132, 148, 154, 156, 176, 204, 206, 214, 215, 223, 227, 231, 242, 243, 252, 253, 254, 269, 272, 282, 283, 289, 291, 296, 299, 304, 309, 317], "ζ = 1/4*": [31, 35, 59, 63, 70, 75, 76, 81, 87, 88, 91, 91, 94, 97, 105, 112, 112, 117, 119, 127, 128, 142, 148, 156, 181, 202, 210, 211, 215, 222, 227, 233, 244, 245, 250, 253, 263, 267, 277, 281, 282, 285, 287, 298, 300, 301, 311, 318], "ζ = 1/2": [54, 54, 63, 63, 71, 71, 80, 80, 90, 90, 92, 92, 101, 101, 110, 110, 116, 116, 118, 118, 124, 124, 150, 150, 191, 191, 211, 211, 219, 219, 234, 234, 246, 246, 249, 249, 272, 272, 277, 277, 281, 281, 294, 294, 299, 299, 316, 316]}, "(0, 0, ζ)": {"ζ = 0": [0, 0, 0, 61, 72, 74, 78, 84, 85, 86, 92, 94, 97, 98, 106, 111, 111, 115, 119, 128, 132, 148, 155, 156, 190, 196, 204, 207, 215, 224, 227, 231, 242, 248, 252, 253, 254, 260, 269, 279, 282, 289, 292, 296, 299, 304, 309, 317], "ζ = 1/4*": [30, 32, 54, 64, 69, 75, 77, 77, 84, 87, 89, 97, 97, 100, 105, 111, 114, 115, 118, 127, 130, 145, 151, 154, 193, 202, 208, 213, 220, 220, 230, 237, 239, 242, 248, 252, 253, 263, 276, 280, 282, 286, 292, 294, 298, 304, 308, 315], "ζ = 1/2": [54, 54, 58, 58, 70, 70, 80, 80, 85, 85, 96, 96, 102, 102, 104, 104, 112, 112, 124, 124, 134, 134, 149, 149, 197, 197, 214, 214, 229, 229, 232, 232, 241, 241, 252, 252, 259, 259, 271, 271, 290, 290, 292, 292, 298, 298, 310, 310]}}, "density_of_states": {"bin_width_cm-1": 20, "percent_of_modes": [0, 1, 3, 13, 12, 10, 7, 5, 0, 2, 7, 9, 8, 7, 10, 6, 0]}, "mean_frequency_cm-1": 177, "mean_frequency_by_element_cm-1": {"Gd": 104, "Cu": 117, "S": 244}, "debye_temperature_of_the_mean_frequency_K": 340, "widest_gap_cm-1": 19, "branch_groups": [{"branches": 24, "range_cm-1": [0, 157], "kinetic_energy_percent": {"Gd": 47, "Cu": 44}}, {"branches": 24, "range_cm-1": [176, 320], "kinetic_energy_percent": {"S": 91}}], "zero_point_energy_meV_per_atom": 32.9, "vibrational_free_energy_meV_per_atom": {"50 K": 32, "100 K": 28, "200 K": 9, "298 K": -20, "600 K": -153, "1000 K": -389}, "vibrational_entropy_J_per_K_mol_atoms": {"50 K": 3.8, "100 K": 11.5, "200 K": 24.4, "298 K": 33.3, "600 K": 50.1, "1000 K": 62.7}, "isochoric_heat_capacity_J_per_K_mol_atoms": {"50 K": 7.4, "100 K": 15.1, "200 K": 21.4, "298 K": 23.2, "600 K": 24.5, "1000 K": 24.8}, "isochoric_specific_heat_at_298_K_J_per_g_K": 0.326, "mean_on_site_force_constant_N_per_m": {"Gd": 119, "Cu": 64, "S": 118}, "rms_displacement_along_one_axis_at_298_K_Å": {"Gd": 0.083, "Cu": 0.117, "S": 0.084}, "rms_displacement_along_one_axis_at_0_K_Å": {"Gd": 0.035, "Cu": 0.052, "S": 0.049}, "rms_displacement_by_axis_at_298_K_Å": {"Gd": {"a": 0.085, "b": 0.077, "c": 0.084}, "Cu": {"a": 0.107, "b": 0.116, "c": 0.126}, "S": {"a": 0.086, "b": 0.081, "c": 0.084}}}, "structure": {"cell": {"a": 6.417, "b": 7.047, "c": 6.761, "beta": 97.59}, "sites": [["Gd", "4e", 0.1924, 0.0505, 0.3019], ["Cu", "4e", 0.4188, 0.6579, 0.4464], ["S", "4e", 0.0789, 0.7268, 0.4975], ["S", "4e", 0.412, 0.1153, 0.7209]], "relaxed_in": "r²SCAN", "starting_structure": "a measured one from the Crystallography Open Database"}, "ground_state": {"method": "r²SCAN", "program": "dft", "energy_above_hull_meV_per_atom": 0, "magnetic_order": "antiferromagnetic", "kind_of_order_is_decided_in_this_method": false}, "notes_on_the_results": {"notes": ["The zone's boundary is listed only where a wave doubles the cell. The softest mode there has 70% of its kinetic energy on Gd, 17% on Cu and 12% on S, and moves the atoms mostly along c. Gd moves furthest.", "The forces are those of its calculated antiferromagnetic order at 0 K.", "The remaining notes are on the crystal's structure and ground state.", "Learned potentials relaxed some other structures of this formula and put them higher, and DFT didn't calculate them, so one may still be lower.", "The magnetic order is undecided, since the lowest states are too close to rank with confidence.", "The gap depends on the order: in r²SCAN and on the same k-points, another state, with a net moment of 3.5 μB per formula unit, has a gap that is 0.09 eV narrower."]}, "run_times": {"this_property": ["r²SCAN single point, 109 runs (spin-polarised): from 26 s (16 atoms, 96 k-points) to 2.2 min (32 atoms, 48 k-points) on 16 vCPUs (AMD EPYC), summing to 2.3 h.", "PBEsol single point (16 atoms, 36 k-points, spin-polarised): 20 s on 4 vCPUs (AMD EPYC).", "PBEsol single point (16 atoms, 150 k-points, spin-polarised): 19 s on 16 vCPUs (AMD EPYC).", "PBEsol relaxation (16 atoms, 60 k-points, spin-polarised, 6 steps): 21 s on 16 vCPUs (AMD EPYC).", "PBEsol single point with band energies, 2 runs (16 atoms, 150 k-points, spin-polarised): 26 s (bands at 67 k-points) and 35 s (bands at 146 k-points) on 16 vCPUs (AMD EPYC).", "PBEsol DFPT permittivity and Born charges with their ground state (16 atoms, 90 k-points, further k-points of its own for the field's response, spin-polarised): 4.0 min on 16 vCPUs (AMD EPYC).", "phonopy, phonon spectrum and thermal properties from given force constants (16 atoms): 4 s on 4 vCPUs (AMD EPYC).", "phonopy, phonon density of states from given force constants (16 atoms): 3 s on 4 vCPUs (AMD EPYC).", "phonopy, phonon dispersion from given force constants (16 atoms): 2 s on 4 vCPUs (AMD EPYC).", "Together these used 39 vCPU-hours."]}}